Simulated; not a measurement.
{"formula": "BaCeCuTe3", "space_group": "Cmcm", "property": "magnetic ground state among collinear orders", "method": {"name": "r²SCAN+rVV10", "program": "dft", "known_error": "On compounds of Ce, Yb and the actinides in our tests, it told rightly whether a magnet has a net moment or is an antiferromagnet in 29 of 41, and gave moments to 30 of 43 that have no magnetic order. Its competing phases and elements may have used any of our builds. Put on one zero, their energies agreed within 0.13 meV per atom in nine of ten, but about one magnetic run in fifty ended in another state."}, "notes": ["The moments are spins alone, and a site's is that within a sphere whose radius is about 0.4 of its atom's shortest bond.", "The values with spin–orbit coupling rest on a further run, with no atom moved and the spins started along c. All the others leave it out. A small change in Ce's spin doesn't show that the coupling matters little.", "r²SCAN leaves the 4f electron of trivalent Ce at the Fermi level, which can make an insulator a metal. A partly filled 4f shell has several states in r²SCAN, and a calculation can end in one that is up to 0.1 eV per atom above the lowest.", "Beside the open 4f shell of trivalent Ce, Eu or Yb, the gap in r²SCAN+rVV10 usually opens at the 4f levels, and was 4 to 8 times too narrow in our tests on five oxides.", "The moment on Ce is the spin alone, without the orbital moment, which opposes the spin and is usually larger."], "caution": "Some of these results are doubtful; see the notes after them.", "structure": {"cell": {"a": 4.503, "b": 14.785, "c": 11.756}, "sites": [["Ba", "4c", 0, 0.2527, 0.25], ["Ce", "4a", 0, 0, 0], ["Cu", "4c", 0, 0.5338, 0.25], ["Te", "4c", 0, 0.931, 0.25], ["Te", "8f", 0, 0.359, 0.5699]], "relaxed_in": "r²SCAN+rVV10", "starting_structure": "a calculated one from the Open Quantum Materials Database"}, "values": {"magnetic_order": "antiferromagnetic", "kind_of_order_is_decided_in_this_method": false, "net_moment_μB_per_formula_unit": 0.0, "site_moments_μB": {"Ce": [1.04, -1.04]}, "with_spin_orbit": {"sizes_of_spin_moments_μB": {"Ce": 1.03}}, "without_it_on_the_same_k_points": {"sizes_of_spin_moments_μB": {"Ce": 1.04}}, "list_of_orders": [{"order": "the ground state's order (spins opposed in none of the Ce–Ce pairs at 4.50 Å, all at 5.87 Å and none at 7.73 Å)", "energy_meV_per_magnetic_atom": -164}, {"order": "spins opposed in none of the Ce–Ce pairs at 4.50 Å, half at 5.87 Å and all at 7.73 Å", "energy_meV_per_magnetic_atom": -163}, {"order": "spins opposed in none of the Ce–Ce pairs at 4.50 Å, none at 5.87 Å and all at 7.73 Å", "energy_meV_per_magnetic_atom": -101}, {"order": "spins opposed in all of the Ce–Ce pairs at 4.50 Å, all at 5.87 Å and half at 7.73 Å", "energy_meV_per_magnetic_atom": -64}, {"order": "parallel spins", "energy_meV_per_magnetic_atom": 0}]}, "ground_state": {"method": "r²SCAN+rVV10", "program": "dft", "energy_above_hull_meV_per_atom": 0}, "notes_on_the_results": {"notes": ["By their coarse meshes of k-points, the list's energies can be several meV off.", "The magnetic order is undecided, since the states that were compared may fill their orbitals differently. The values are for the one that ends lowest. Spins are parallel out to 4.50 Å, and opposed in all of the Ce–Ce pairs at 5.88 Å and in all at 7.40 Å. The spins form alternating (001) layers, 5.9 Å apart. The pairs that Te bridges at over 140° are Ce–Te–Ce at 5.88 Å (142°), all opposed.", "This is the lowest state found from ten collinear starts. The list's distances and energies, per Ce, are from rougher runs with fewer k-points, on the structure relaxed from parallel spins. With the two compared states relaxed and with the full k-points, this state lies 63 meV per Ce below parallel spins. The list leaves out further states, from −64 up.", "In our runs on such 4f spins, the parallel order and the best opposed one mostly lie within a few meV, so a difference this large probably comes from another filling of the 4f orbitals. So the order is in doubt.", "The list's differences are far larger than the final runs', so its states probably have other fillings of the orbitals, and those differences aren't couplings of the spins."]}}